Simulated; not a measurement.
{"material": "Au₂Bi on AlGaN₂(000-1)", "family": "contacts to nitride semiconductors", "design": {"semiconductor": "AlGaN2", "face": "(000-1)", "contact": "Au2Bi"}, "name": "Au₂Bi on AlGaN₂(000-1)", "semiconductor": "AlGaN2", "semiconductor_face": "(000-1)", "contact": "Au2Bi", "contact_structure": "relaxed from COD 9013900", "contact_space_group": "Fd-3m", "spin": "none, so any magnetic order is left out", "terminating_element": null, "segregated_element": null, "method": "Periodic cells of alternating semiconductor and contact, each with two interfaces and its own orientation of the contact, which takes the strain. The learned potential PET-MAD chose each cell's endings and arrangement. Our DFT code then relaxed all but the semiconductor's middle in r²SCAN (PAW, 480 eV). A barrier joins r²SCAN's Fermi level to the bulk's HSE06 band edges through the electrostatic potential in that middle, with spin–orbit coupling in the valence edge. It is the named face's, and the interface energy is the mean of that face's and the opposite one's. The interface energy is against the bulk semiconductor and the strained contact, whose strain energy is the learned potential's, at the chemical potentials given, which are in the middle of any range that is left free, and against the pure element for any added atoms. That with no reservoir has each cell at the potentials that favour it least, of those that the two crystals allow with the difference between the two mixed elements held as given. A relaxation has settled once its forces are under 0.12 eV/Å and the next step promises under 0.03 eV, or once they are under 0.35 eV/Å and two steps have gained under 0.03 eV.", "check_against_measurements": {"summary": "This method failed its comparison with measurements on such contacts. Against published electron barriers of 13 contacts on GaN and AlN, it was 1.16 eV off (root mean square), though studies of n-type and p-type layers differ by more than that among themselves. Within one study, the difference between two contacts was 1.00 eV off, which is worse than the 0.42 eV of predicting none. AlGaN₂, BN, most compounds and interface energies are unchecked. That comparison came before the search was made to favour stoichiometric faces, and a rerun of most of its cases was still worse than predicting none. The calculated gaps of GaN and AlN are 3.15 and 5.61 eV, against a measured 3.43 (Liu et al., MRS Proceedings) and 6.02 (Physical Review B 82, 075208, 2010). So these values are this method's, and aren't known to be a real contact's.", "properties": {}}, "notes": ["with one cell, the barrier is that of the arrangement found, and another search could give a different one", "across this face the ordered alloy is a stack of pure planes, and each face is tried with only three of its four endings, so which parent compound's layer the contact meets, and a surplus of up to a plane, needn't be a preference", "on this polar face the barrier is rough, as the potential's slope in the semiconductor's middle is followed in a straight line to the face", "every interface is clean and at 0 K; the search lets the outer 3 to 4 Å of each crystal mix, which for a reactive metal can take up most or all of the contact, as that may be only 11 Å thick", "the search is short and can miss the lowest arrangement, and the barriers have no image lowering or band bending", "the k-mesh is shifted to leave out the zone's centre, so states at a band's very edge aren't sampled; a negative barrier means that the Fermi level lies in the band, and its size is rough", "VASP supplied the band edges' small steps from the k-mesh to the true extrema, and the spin–orbit shift", "the two mixed elements' chemical potentials differ as the energies of formation of AlN and GaN do, or as nearly as the contact allows", "in choosing the cells, any more or less N than a stoichiometric face has was priced at whichever end of the semiconductor's range of chemical potentials favours it least", "AlGaN₂ is an ordered crystal, which stands for the alloy with equal parts", "the search could add or remove outer atoms, so the element that meets the contact needn't be the one that usually ends this face"], "electron_barrier_eV": 2.71, "hole_barrier_eV": 1.47, "hse06_band_gap_eV": 4.18, "interface_energy_J_per_m2": 1.45, "interface_energy_with_no_reservoir_J_per_m2": 1.45, "values_are": "means over the cells", "cells_without_a_result": 0, "barrier_standard_error_eV": 0.27, "barrier_standard_error_is": "from the 0.27 eV by which such a contact's cells usually scatter", "chemical_potentials_against_the_elements_eV": {"Al": -2.6, "Ga": -0.65, "N": -0.65, "Au": 0.02, "Bi": 0.02}, "cells": [{"contact_face": "(111)", "contact_strains_percent": [-4.0, -4.0], "area_angstrom2": 25.7, "formula": "Al15Au12Bi5Ga12N27", "electron_barrier_eV": 2.71, "hole_barrier_eV": 1.47, "interface_energy_J_per_m2": 1.45, "rough_electron_barrier_at_the_opposite_face_eV": 1.41, "k_mesh": [6, 6, 1], "largest_force_eV_per_angstrom": 0.108, "relaxation_settled": true, "thickest_mixed_layer_angstrom": 0.0, "contact_atoms": 17, "contact_atoms_over_3.6_angstrom_from_the_semiconductors": 11, "structure_from_the_learned_potential": {"lattice_angstrom": [[4.718, 2.724, 0.0], [-4.718, 2.724, 0.0], [-0.847, -1.563, 37.408]], "species": ["Au", "Bi", "Au", "Au", "Au", "Al", "Al", "Al", "N", "N", "N", "Ga", "Ga", "Ga", "N", "N", "N", "Al", "Al", "Al", "N", "N", "N", "Ga", "Ga", "Ga", "N", "N", "N", "Al", "Al", "Al", "N", "N", "N", "Ga", "Ga", "Ga", "N", "N", "N", "Al", "Al", "Al", "N", "N", "N", "Ga", "Ga", "Ga", "N", "N", "N", "Al", "Al", "Al", "N", "N", "N", "Au", "Au", "Bi", "Au", "Au", "Bi", "Au", "Bi", "Au", "Au", "Au", "Bi"], "cartesian_positions_angstrom": [[1.425, 0.84, -15.517], [0.102, 3.683, -14.56], [2.336, 2.381, -12.909], [-2.162, 2.388, -12.928], [0.088, 0.827, -12.87], [-1.587, 2.706, -10.476], [1.598, 2.708, -10.474], [-0.005, 0.028, -10.472], [0.005, 3.632, -9.999], [-3.141, 3.628, -9.883], [3.142, 3.63, -9.872], [0.002, 3.631, -7.943], [1.574, 0.906, -7.902], [-1.573, 0.907, -7.898], [0.001, 5.438, -7.288], [-1.564, 2.728, -7.287], [1.564, 2.726, -7.286], [-1.568, 2.726, -5.372], [0.001, -0.006, -5.373], [1.571, 2.725, -5.372], [-3.146, 3.63, -4.825], [-1.572, 0.907, -4.826], [0.001, 3.63, -4.816], [-3.145, 3.632, -2.846], [-1.573, 0.908, -2.846], [0.0, 3.632, -2.846], [-1.573, 2.724, -2.178], [0.0, 0.0, -2.178], [1.573, 2.724, -2.178], [-1.573, 2.724, -0.286], [0.0, 0.0, -0.286], [1.573, 2.724, -0.286], [-3.145, 3.632, 0.286], [-1.573, 0.908, 0.286], [0.0, 3.632, 0.286], [-3.145, 3.632, 2.252], [-1.573, 0.908, 2.252], [0.0, 3.632, 2.252], [-1.573, 2.724, 2.919], [0.0, 0.0, 2.919], [1.573, 2.724, 2.919], [-1.572, 2.725, 4.814], [0.003, 0.0, 4.815], [1.573, 2.724, 4.815], [-3.144, 3.632, 5.389], [-1.572, 0.908, 5.382], [-0.0, 3.632, 5.387], [-1.573, 0.91, 7.341], [-0.0, 3.633, 7.352], [1.574, 0.908, 7.356], [-0.007, 0.004, 8.008], [-1.571, 2.719, 8.015], [1.577, 2.729, 8.01], [-4.709, 2.718, 9.904], [-1.568, 2.734, 9.916], [1.565, 2.72, 9.907], [-3.149, 3.627, 10.404], [0.006, 3.639, 10.425], [-1.572, 0.906, 10.48], [1.561, 0.946, 12.567], [-0.006, 3.629, 12.614], [-1.581, 0.854, 12.766], [-1.633, 3.475, 14.865], [0.731, 2.129, 14.92], [0.728, 4.855, 16.09], [-1.072, 1.93, 17.191], [2.348, 2.119, 17.696], [-0.003, 3.702, 19.146], [0.293, 0.943, 19.534], [-2.189, 2.032, 19.881], [2.36, 2.148, 21.339]]}, "structure_relaxed_in_r2scan": {"lattice_angstrom": [[4.718, 2.724, 0.0], [-4.718, 2.724, 0.0], [-0.753, -1.517, 37.506]], "species": ["Au", "Bi", "Au", "Au", "Au", "Al", "Al", "Al", "N", "N", "N", "Ga", "Ga", "Ga", "N", "N", "N", "Al", "Al", "Al", "N", "N", "N", "Ga", "Ga", "Ga", "N", "N", "N", "Al", "Al", "Al", "N", "N", "N", "Ga", "Ga", "Ga", "N", "N", "N", "Al", "Al", "Al", "N", "N", "N", "Ga", "Ga", "Ga", "N", "N", "N", "Al", "Al", "Al", "N", "N", "N", "Au", "Au", "Bi", "Au", "Au", "Bi", "Au", "Bi", "Au", "Au", "Au", "Bi"], "cartesian_positions_angstrom": [[1.481, 0.892, -15.508], [0.101, 3.614, -14.653], [2.304, 2.38, -12.896], [-2.154, 2.391, -12.918], [0.076, 0.785, -12.907], [-1.593, 2.71, -10.49], [1.607, 2.709, -10.489], [-0.005, 0.039, -10.504], [0.007, 3.636, -9.992], [-3.143, 3.632, -9.864], [3.146, 3.636, -9.855], [0.003, 3.635, -7.971], [1.574, 0.909, -7.916], [-1.571, 0.91, -7.912], [0.002, 5.436, -7.275], [-1.559, 2.733, -7.276], [1.562, 2.732, -7.275], [-1.567, 2.728, -5.378], [0.001, -0.005, -5.378], [1.569, 2.727, -5.378], [-3.144, 3.633, -4.813], [-1.572, 0.909, -4.814], [0.001, 3.633, -4.804], [-3.145, 3.632, -2.846], [-1.573, 0.908, -2.846], [0.0, 3.632, -2.846], [-1.573, 2.724, -2.178], [0.0, 0.0, -2.178], [1.573, 2.724, -2.178], [-1.573, 2.724, -0.286], [0.0, 0.0, -0.286], [1.573, 2.724, -0.286], [-3.145, 3.632, 0.286], [-1.573, 0.908, 0.286], [0.0, 3.632, 0.286], [-3.145, 3.632, 2.252], [-1.573, 0.908, 2.252], [0.0, 3.632, 2.252], [-1.573, 2.724, 2.919], [0.0, 0.0, 2.919], [1.573, 2.724, 2.919], [-1.573, 2.724, 4.818], [0.001, -0.0, 4.819], [1.572, 2.723, 4.819], [-3.145, 3.631, 5.385], [-1.573, 0.908, 5.378], [-0.001, 3.631, 5.382], [-1.574, 0.908, 7.345], [-0.002, 3.631, 7.353], [1.573, 0.906, 7.359], [-0.006, 0.0, 7.998], [-1.571, 2.718, 8.007], [1.576, 2.726, 7.999], [-4.715, 2.715, 9.904], [-1.571, 2.731, 9.917], [1.559, 2.72, 9.903], [-3.153, 3.626, 10.391], [0.002, 3.636, 10.419], [-1.576, 0.902, 10.468], [1.608, 0.987, 12.544], [0.037, 3.694, 12.624], [-1.594, 0.829, 12.74], [-1.663, 3.419, 14.85], [0.718, 2.104, 14.894], [0.726, 4.832, 16.074], [-0.98, 2.016, 17.191], [2.311, 2.174, 17.733], [-0.187, 3.734, 19.378], [0.328, 0.997, 19.557], [-2.278, 1.892, 19.749], [2.458, 2.156, 21.37]]}}], "run_times": ["structure search with the learned potential PET-MAD (71 atoms): 375 s on 16 vCPUs (AMD EPYC).", "r²SCAN relaxation in our DFT code (71 atoms): 179 s on 16 vCPUs (Intel Xeon).", "r²SCAN single point in our DFT code (71 atoms): 235 s on 16 vCPUs (Intel Xeon)."]}